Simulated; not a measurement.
{"material": "amorphous SiO₂/largely crystalline HfO₂ with an oxide layer of 75% La and 25% Hg", "family": "dipole layers between amorphous silica and largely crystalline hafnia", "design": {"dopant": "La", "codopant": "Hg", "share": 25}, "added_cations_1e14_per_cm2": {"Hg": 1.81, "La": 5.44}, "method": "Learned potentials made this structure. NEP89 quenched the two films, and PET-MAD relaxed them, and then, with every mass set to 25 u, melted the middle of the stack at 5000 K, held it at 3200 K for 4.5 ps, cooled it to 1400 K in 9 ps and then to 100 K, and relaxed it. r²SCAN at 500 eV (PAW, Γ point, dipole correction) then relaxed it for up to 12 steps, towards 0.12 eV/Å. Atoms tagged 0 stayed where the potentials put them, and those tagged 2 moved as one body. The undoped stacks' and crystalline oxides' values were calculated beforehand in the DFT code, with the same PAW files. A threshold shift is the vacuum step of a blank, which is the same stack with a layer of HfO₂, less this stack's.", "check_against_measurements": "This method missed its check: for six elements, differences between mean shifts were 0.32 V off, where 0.25 was allowed and predicting no change gives 0.44. That supports a large change's direction, and not its size. The other quantities are unchecked. No measured shift was compared for Hg.", "limits": "There is no silicon channel, gate metal or fixed charge, and the layer was put at the interface by hand. The potentials have no explicit long-range electrostatics. PET-MAD's energies favour large dipoles more than r²SCAN's do, so it probably exaggerates differences between layers. The slab's free faces can set its gap. The melt's height is fixed by an assumed volume for each oxide, which the added thickness mostly repeats.", "note": "This is one small glass. Its step scatters from glass to glass by 0.6 to 1.2 V, depending on the layer, so only the mean of many is a prediction. A state's shares are as the DFT code divides it among the atoms, and another division would give other shares.", "zero_of_the_shifts": "The blank only adds HfO₂ to HfO₂, which should shift nothing, yet its vacuum step lies 0.26 ± 0.05 V from that of the stack with no layer, for an unknown cause. So the zero of these shifts is unsure by about that much, and those from the blank were mostly more negative than the measured ones.", "threshold_shift_of_all_cells_V": {"mean": -0.756, "standard_error": 0.068, "cells": 102, "mean_from_the_stack_with_no_layer": -0.483}, "left_out_of_the_mean_because": "the gap was under 0.2 eV", "r2SCAN": {"vacuum_step_hafnia_less_silica_eV": -1.533, "slab_gap_eV": 0.036, "highest_filled_state_shares": {"O": 0.95, "Si": 0.02, "Hf": 0.0, "La": 0.03, "Hg": 0.0}, "lowest_empty_state_shares": {"O": 0.89, "Si": 0.01, "Hf": 0.02, "La": 0.02, "Hg": 0.07}, "threshold_shift_V": 0.431, "largest_force_left_eV_per_angstrom": 0.982, "dopants": {"Hg": {"effective_coordination_number": 1.23, "oxygen_bond_angstrom": 2.118, "share_of_its_oxygens_on_Si": 0.33, "share_of_its_oxygens_on_Hf": 0.33}, "La": {"effective_coordination_number": 4.78, "oxygen_bond_angstrom": 2.379, "share_of_its_oxygens_on_Si": 0.75, "share_of_its_oxygens_on_Hf": 0.33}}, "Si_O_Si_bridges": 39, "oxygens_on_one_Si": 18, "O_O_bonds": 0}, "structure_from_the_learned_potentials": {"cell_angstrom": [10.5, 10.5, 29.0], "elements": "O Si O Si O O Si Si O Si O Si O O O O Si O O O O Si Si O O O Si O O O O O Si O O O O Si O O O O Si O O Si Si Si O O O Si O O Si O O O O O O Si Si O O O O O Si Si Si Si O O O O O Hf O Hf O Hf O O O O Hf O O O Hf O O O Hf Hf O O O O O Hf O O O Hf O O O O O Hf Hf Hf Hf Hf Hf O O Hf O O O O Hf Hf O Hf O O Hf O Hf O O O O Hf Hf Hf O O O O O O La O O O La O O La La La O O La O O Hg Hg", "tags": "1100011110000011101010000110011010101000100101000000110010011111111111001212111211112212122112111112212212221221121221222122121222221111221212111111111111111111111", "positions_angstrom": [[9.869, 7.613, 11.817], [7.835, 4.352, 11.324], [5.775, 4.204, 5.313], [0.482, 7.724, 5.956], [7.397, 4.171, 7.323], [2.467, 3.673, 9.719], [5.749, 0.782, 9.88], [4.158, 7.116, 11.277], [6.725, 4.262, 12.462], [7.151, 4.893, 5.876], [1.87, 5.605, 8.192], [2.647, 4.184, 8.202], [4.549, 8.046, 6.214], [10.038, 4.964, 7.188], [6.555, 2.084, 9.26], [7.173, 5.091, 9.98], [6.514, 6.499, 9.554], [0.224, 9.252, 5.412], [7.726, 7.618, 9.394], [6.677, 8.81, 7.327], [5.22, 1.123, 11.347], [1.114, 0.074, 5.865], [10.056, 5.0, 5.557], [2.691, 8.866, 8.117], [0.391, 0.531, 7.233], [3.066, 3.524, 12.106], [2.55, 4.631, 11.068], [0.072, 7.45, 7.532], [1.223, 1.496, 5.083], [0.24, 2.14, 11.802], [1.819, 7.98, 14.759], [8.544, 4.627, 5.052], [3.239, 9.626, 9.46], [0.797, 4.043, 5.076], [3.995, 9.341, 14.591], [3.434, 2.932, 5.368], [6.903, 10.03, 9.835], [5.918, 7.465, 6.845], [4.088, 4.281, 7.467], [10.306, 6.548, 5.074], [3.619, 5.752, 10.549], [8.363, 1.619, 7.418], [0.286, 5.98, 8.212], [8.388, 2.9, 10.909], [2.669, 10.062, 5.918], [4.202, 3.143, 15.904], [9.507, 0.617, 8.04], [7.537, 9.067, 8.673], [5.611, 6.534, 8.138], [2.092, 7.518, 5.904], [8.942, 9.605, 8.145], [4.738, 3.371, 6.27], [8.753, 0.389, 11.85], [9.782, 1.175, 9.524], [7.131, 2.637, 7.807], [1.788, 3.089, 7.33], [9.095, 5.187, 11.907], [5.706, 2.26, 7.041], [6.842, 6.506, 5.908], [3.763, 3.985, 14.585], [4.556, 0.044, 9.028], [9.416, 1.643, 11.053], [5.561, 8.99, 15.03], [5.773, 7.136, 10.859], [1.222, 5.446, 11.595], [3.62, 8.461, 10.539], [6.67, 9.71, 14.046], [2.16, 0.07, 10.128], [2.411, 9.485, 14.965], [10.26, 6.152, 11.288], [1.808, 2.898, 5.692], [3.081, 8.616, 6.552], [9.205, 10.331, 16.55], [2.082, 9.046, 23.944], [2.028, 5.481, 16.453], [5.582, 9.044, 23.94], [9.047, 0.267, 20.175], [0.36, 6.949, 19.8], [2.122, 8.026, 20.035], [3.833, 2.646, 23.506], [2.954, 2.863, 16.929], [5.822, 4.389, 18.493], [7.469, 5.593, 18.316], [5.563, 7.992, 20.006], [3.835, 4.116, 22.115], [7.334, 4.114, 22.124], [9.112, 4.267, 18.732], [2.091, 6.603, 23.888], [0.158, 5.578, 18.321], [0.332, 4.119, 22.127], [7.331, 2.642, 23.51], [3.906, 5.267, 18.452], [7.205, 0.406, 18.278], [9.081, 6.602, 23.895], [3.817, 6.816, 19.775], [9.125, 9.533, 18.47], [3.867, 0.257, 18.403], [7.5, 3.044, 18.205], [2.021, 5.513, 20.193], [2.086, 3.794, 23.936], [7.336, 1.389, 21.924], [3.803, 1.561, 19.858], [3.84, 6.644, 21.93], [0.324, 1.393, 21.929], [0.208, 3.06, 18.041], [5.585, 5.233, 22.412], [0.33, 9.364, 22.13], [7.335, 6.642, 21.933], [7.405, 8.398, 18.305], [3.83, 9.364, 22.123], [9.08, 3.793, 23.944], [5.556, 9.442, 18.517], [1.98, 4.446, 18.094], [3.833, 7.895, 23.517], [0.435, 1.755, 19.804], [0.332, 7.897, 23.523], [9.082, 5.234, 22.42], [2.082, 0.25, 20.313], [5.583, 1.35, 23.876], [7.332, 7.894, 23.52], [3.831, 1.389, 21.924], [9.15, 2.799, 20.134], [7.334, 9.361, 22.126], [5.583, 6.6, 23.889], [2.147, 9.461, 18.527], [0.33, 2.646, 23.514], [5.632, 0.247, 20.302], [5.583, 10.478, 22.407], [0.334, 6.645, 21.938], [9.08, 9.045, 23.948], [2.08, 10.481, 22.413], [5.579, 3.792, 23.937], [7.38, 6.991, 19.822], [2.09, 9.921, 16.497], [2.213, 2.787, 19.677], [9.068, 5.493, 20.348], [2.08, 1.354, 23.881], [9.08, 10.482, 22.414], [7.34, 1.656, 19.789], [2.085, 5.235, 22.414], [5.442, 2.757, 19.662], [9.078, 1.351, 23.887], [5.726, 7.409, 15.14], [5.676, 5.505, 20.29], [1.732, 0.193, 14.106], [5.066, 1.908, 15.241], [3.728, 6.332, 15.019], [9.034, 2.466, 15.32], [0.342, 8.374, 18.244], [10.145, 5.984, 9.66], [7.266, 1.03, 15.974], [3.828, 8.186, 18.172], [9.13, 8.029, 20.082], [7.922, 8.932, 12.139], [5.146, 2.854, 12.991], [0.489, 1.287, 16.145], [0.499, 0.419, 18.36], [3.915, 6.974, 12.813], [2.186, 1.22, 11.994], [5.343, 4.082, 16.604], [5.75, 9.711, 16.482], [0.245, 6.655, 15.198], [9.406, 4.477, 15.102]]}, "structure_after_r2SCAN": {"cell_angstrom": [10.5, 10.5, 29.0], "elements": "O Si O Si O O Si Si O Si O Si O O O O Si O O O O Si Si O O O Si O O O O O Si O O O O Si O O O O Si O O Si Si Si O O O Si O O Si O O O O O O Si Si O O O O O Si Si Si Si O O O O O Hf O Hf O Hf O O O O Hf O O O Hf O O O Hf Hf O O O O O Hf O O O Hf O O O O O Hf Hf Hf Hf Hf Hf O O Hf O O O O Hf Hf O Hf O O Hf O Hf O O O O Hf Hf Hf O O O O O O La O O O La O O La La La O O La O O Hg Hg", "tags": "1100011110000011101010000110011010101000100101000000110010011111111111001212111211112212122112111112212212221221121221222122121222221111221212111111111111111111111", "positions_angstrom": [[10.06, 7.577, 11.849], [7.808, 4.337, 11.28], [5.775, 4.204, 5.313], [0.482, 7.724, 5.956], [7.397, 4.171, 7.323], [2.592, 3.753, 9.794], [5.74, 0.812, 9.85], [4.264, 7.284, 11.279], [6.685, 4.067, 12.372], [7.151, 4.893, 5.876], [1.87, 5.605, 8.192], [2.647, 4.184, 8.202], [4.549, 8.046, 6.214], [10.038, 4.964, 7.188], [6.572, 2.11, 9.271], [7.169, 5.071, 9.939], [6.547, 6.49, 9.524], [0.224, 9.252, 5.412], [7.758, 7.617, 9.385], [6.677, 8.81, 7.327], [5.177, 1.136, 11.315], [1.114, 0.074, 5.865], [10.056, 5.0, 5.557], [2.691, 8.866, 8.117], [0.391, 0.531, 7.233], [3.299, 3.721, 12.251], [2.626, 4.714, 11.177], [0.072, 7.45, 7.532], [1.223, 1.496, 5.083], [0.309, 2.186, 11.802], [3.315, 9.02, 14.997], [8.544, 4.627, 5.052], [3.248, 9.676, 9.402], [0.797, 4.043, 5.076], [5.223, 10.76, 14.411], [3.434, 2.932, 5.368], [6.851, 10.033, 9.798], [5.918, 7.465, 6.845], [4.088, 4.281, 7.467], [10.306, 6.548, 5.074], [3.507, 5.977, 10.71], [8.363, 1.619, 7.418], [0.286, 5.98, 8.212], [8.515, 2.976, 10.798], [2.669, 10.062, 5.918], [5.615, 4.206, 16.048], [9.507, 0.617, 8.04], [7.537, 9.067, 8.673], [5.611, 6.534, 8.138], [2.092, 7.518, 5.904], [8.942, 9.605, 8.145], [4.738, 3.371, 6.27], [8.932, 0.37, 11.51], [9.95, 1.325, 9.412], [7.131, 2.637, 7.807], [1.788, 3.089, 7.33], [8.986, 5.278, 11.896], [5.706, 2.26, 7.041], [6.842, 6.506, 5.908], [4.769, 4.666, 14.695], [4.497, 0.18, 8.978], [9.551, 1.738, 10.926], [6.747, 10.206, 14.783], [5.833, 7.096, 10.853], [1.179, 5.313, 11.68], [3.796, 8.608, 10.496], [7.745, 11.162, 13.91], [2.062, -0.006, 10.061], [3.678, 10.606, 14.937], [10.279, 6.087, 11.3], [1.808, 2.898, 5.692], [3.081, 8.616, 6.552], [10.63, 11.475, 16.374], [3.501, 10.304, 23.783], [3.254, 6.148, 16.204], [7.001, 10.302, 23.779], [10.438, 1.531, 19.994], [1.769, 8.196, 19.655], [3.521, 9.261, 19.924], [5.252, 3.905, 23.345], [4.63, 3.999, 17.347], [7.222, 5.645, 18.313], [8.879, 6.836, 18.14], [6.986, 9.245, 19.86], [5.254, 5.374, 21.954], [8.753, 5.373, 21.964], [10.509, 5.485, 18.576], [3.51, 7.862, 23.728], [1.646, 6.783, 18.173], [1.751, 5.377, 21.967], [8.751, 3.9, 23.35], [5.286, 6.581, 18.23], [8.555, 1.633, 18.057], [10.501, 7.86, 23.735], [5.244, 8.08, 19.632], [10.553, 10.754, 18.324], [5.301, 1.456, 18.261], [8.884, 4.305, 18.047], [3.461, 6.735, 20.038], [3.505, 5.053, 23.775], [8.755, 2.648, 21.764], [5.199, 2.829, 19.66], [5.26, 7.903, 21.769], [1.744, 2.651, 21.769], [1.617, 4.252, 17.945], [7.004, 6.492, 22.252], [1.749, 10.623, 21.97], [8.754, 7.901, 21.773], [8.842, 9.618, 18.169], [5.25, 10.623, 21.963], [10.499, 5.052, 23.783], [6.971, 10.652, 18.381], [3.403, 5.579, 18.231], [5.253, 9.154, 23.356], [1.771, 2.959, 19.682], [1.751, 9.156, 23.363], [10.501, 6.493, 22.259], [3.501, 1.503, 20.142], [7.003, 2.609, 23.715], [8.752, 9.153, 23.359], [5.25, 2.648, 21.764], [10.513, 4.057, 19.985], [8.754, 10.62, 21.965], [7.003, 7.859, 23.729], [3.556, 10.7, 18.428], [1.75, 3.905, 23.353], [7.039, 1.534, 20.138], [7.002, 11.736, 22.246], [1.753, 7.904, 21.778], [10.499, 10.304, 23.787], [3.5, 11.74, 22.252], [6.999, 5.051, 23.776], [8.804, 8.228, 19.668], [3.487, 11.228, 16.407], [3.54, 4.051, 19.689], [10.498, 6.752, 20.157], [3.5, 2.613, 23.72], [10.5, 11.74, 22.253], [8.705, 2.882, 19.605], [3.504, 6.493, 22.253], [6.833, 4.03, 19.484], [10.498, 2.61, 23.726], [6.871, 8.66, 14.249], [7.081, 6.749, 20.09], [2.827, 1.13, 13.961], [6.369, 2.87, 15.535], [4.993, 7.097, 14.869], [10.387, 3.621, 15.192], [1.764, 9.577, 18.077], [10.176, 5.95, 9.679], [8.666, 2.056, 15.678], [5.203, 9.416, 18.052], [10.562, 9.291, 19.937], [8.207, 8.962, 12.121], [5.335, 2.565, 13.267], [1.81, 2.506, 16.035], [1.867, 1.62, 18.233], [4.169, 7.412, 12.857], [2.404, 1.508, 11.629], [6.701, 5.428, 16.342], [7.112, 10.524, 16.323], [1.573, 7.83, 15.296], [10.872, 5.581, 14.966]]}, "run_times": ["melt and quench of 2 cells with the learned potential PET-MAD, 64 runs (163 atoms): 2,840 to 6,545 s each on 4 vCPUs (AMD EPYC, Intel Xeon).", "r²SCAN relaxation, 112 runs (163 atoms): 130 to 1,193 s each on 16 vCPUs (AMD EPYC, Intel Xeon).", "HSE06 single point, 4 runs (163 atoms): 837 to 1,008 s each on 16 vCPUs (Intel Xeon)."]}